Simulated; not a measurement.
{"formula": "ScMnNiP2", "space_group": "I-4m2", "property": "magnetic moments under pressure", "method": {"name": "r²SCAN, from cells of slightly less and more volume with the shape and atoms relaxed, at 0 K", "program": "dft", "known_error": "In our tests of r²SCAN on three strongly magnetic metals, the net moment's fall with pressure was within 12% of the measured one in two of them, but three times too small in YFe₂, and in 29 crystals whose d ln m/d ln V was 1 or more, another meta-GGA found no magnetic order in half, and typically differed by a factor of two in the rest."}, "notes": ["The remaining notes are on the crystal's structure and ground state.", "r²SCAN can give a metal moments that are too large, or that the real one lacks, and can choose the wrong order."], "caution": "The crystal's structure or ground state is in some doubt; see the notes after the results.", "structure": {"cell": {"a": 3.74, "c": 9.685}, "sites": [["Sc", "2a", 0, 0, 0], ["Mn", "2c", 0, 0.5, 0.25], ["Ni", "2d", 0, 0.5, 0.75], ["P", "4e", 0, 0, 0.3844]], "relaxed_in": "r²SCAN", "starting_structure": "a calculated one from the Alexandria database"}, "values": {"log_moment_slope_with_log_volume": 1.41, "hydrostatic_bulk_modulus_GPa": 133}, "ground_state": {"method": "r²SCAN", "program": "dft", "energy_above_hull_meV_per_atom": 170, "magnetic_order": "antiferromagnetic"}, "notes_on_the_results": {"notes": ["With 2% less and more volume (steps of 0.02 in ln V), and the shape and atoms relaxed, in the same magnetic order, the pressure changes by +2.80 and −2.53 GPa, which is a bulk modulus of 133 GPa. Each 1% of volume changes a by 0.33% and c by 0.33%.", "The integral of the spin density's size, which is 0.70 μB per atom, changes by −2.90% when squeezed and by +2.76% when stretched, so d ln m/d ln V is 1.41.", "The remaining notes are on the crystal's structure and ground state.", "Against the structure on which the magnetic orders were first compared, the lowest one's relaxation strains the crystal by up to 1.6%."]}, "run_times": {"this_property": ["r²SCAN relaxation in a fixed cell, 5 runs (10 atoms, 845 k-points, spin-polarised): from 26 s (1 step) to 61 s (3 steps) on 16 vCPUs (Intel Xeon), summing to 3.6 min."]}}